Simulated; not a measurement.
{"material": "amorphous Ge₃₃Sb₂₆Te₃₀S₁₁", "nominal_atomic_percent": {"Ge": 33.0, "S": 11.0, "Sb": 26.0, "Te": 30.0}, "how_its_cells_were_made": "A learned potential (a NEP) cooled 6 melts of about 100 atoms (starting temperature 1200 K) at 0.7 K/ps, under 0.3 GPa, and another, PET-MAD, annealed them. VASP, in r²SCAN+rVV10 without spin, then relaxed each glass's atoms and volume at 0 K. The melts were cooled under a load, which was chosen to bring six trial glasses near their measured densities. So fast a quench leaves more disorder than a real glass has, and the composition may really crystallise or unmix.", "cell": "Number 4 of 6. One cell's values scatter about the glass's.", "atoms_in_the_cell": {"Ge": 33, "S": 11, "Sb": 26, "Te": 30}, "structure": {"method": "A learned potential's quench, last relaxed in r²SCAN+rVV10 by our DFT code.", "cubic_cell_side_angstrom": 14.437, "positions_angstrom": {"Ge": [[1.36, 9.33, 9.05], [7.31, 5.06, 14.04], [1.89, 10.63, 5.46], [7.21, 6.9, 3.1], [4.07, 13.94, 3.68], [10.87, 0.65, 7.23], [1.31, 8.6, 11.34], [3.14, 7.95, 8.08], [5.52, 4.57, 1.33], [10.58, 9.01, 6.17], [13.75, 8.66, 7.91], [9.83, 9.63, 3.76], [8.77, 2.53, 4.27], [4.52, 13.48, 11.02], [4.66, 6.63, 9.55], [0.4, 5.04, 8.83], [9.16, 3.77, 0.94], [4.76, 14.4, 7.4], [0.54, 9.85, 0.3], [1.44, 10.64, 12.62], [9.37, 8.95, 0.87], [12.76, 5.65, 5.7], [11.04, 6.64, 1.72], [7.05, 7.05, 8.52], [7.64, 1.15, 12.15], [6.04, 12.61, 4.37], [6.96, 6.79, 12.11], [4.38, 2.01, 3.68], [8.15, 10.85, 12.47], [2.27, 0.04, 6.95], [9.86, 12.14, 4.31], [11.97, 13.25, 3.57], [3.58, 7.64, 11.52]], "S": [[12.35, 10.21, 7.19], [6.9, 5.63, 6.7], [5.18, 5.91, 3.14], [2.48, 10.07, 3.32], [10.21, 11.92, 12.68], [6.12, 2.51, 2.23], [10.87, 6.81, 6.4], [5.05, 0.8, 9.5], [7.43, 7.6, 1.0], [2.27, 13.22, 4.95], [6.16, 13.96, 12.78]], "Sb": [[11.18, 0.38, 9.93], [5.7, 10.69, 2.42], [10.21, 11.72, 9.07], [11.99, 10.56, 11.72], [2.25, 3.59, 3.15], [8.3, 0.75, 9.63], [4.11, 7.93, 14.13], [2.12, 5.83, 6.84], [6.74, 3.73, 8.2], [4.6, 1.29, 14.16], [14.18, 2.4, 11.96], [6.21, 12.09, 7.1], [14.04, 12.95, 9.33], [11.96, 0.49, 13.52], [11.83, 3.18, 10.42], [13.56, 2.79, 8.14], [13.36, 2.43, 4.45], [9.18, 13.02, 6.73], [13.17, 2.82, 0.44], [0.89, 11.66, 2.2], [14.06, 12.58, 12.19], [7.57, 12.45, 10.0], [4.06, 10.77, 13.21], [14.05, 6.85, 12.37], [1.03, 1.01, 9.48], [0.56, 1.38, 2.29]], "Te": [[12.77, 6.68, 9.45], [9.18, 8.32, 12.4], [8.1, 13.98, 3.48], [8.82, 9.38, 8.18], [12.56, 9.1, 14.16], [9.28, 5.35, 3.5], [3.98, 4.16, 8.94], [7.97, 11.44, 0.85], [8.38, 5.4, 10.25], [13.17, 5.47, 2.95], [1.81, 2.46, 5.98], [9.22, 1.1, 14.23], [13.08, 14.36, 5.95], [4.22, 9.44, 6.28], [1.46, 7.39, 0.6], [4.02, 12.94, 1.26], [11.04, 1.8, 2.79], [13.16, 10.79, 3.72], [5.91, 1.89, 5.91], [6.0, 3.19, 12.38], [1.47, 4.68, 11.32], [10.91, 5.14, 13.89], [2.18, 11.78, 8.98], [10.01, 3.05, 6.64], [12.42, 12.8, 0.9], [5.0, 9.75, 10.75], [2.55, 0.44, 12.43], [3.13, 4.01, 0.34], [0.17, 7.66, 5.64], [7.36, 9.02, 4.64]]}}, "density": {"method": "The volume that VASP's r²SCAN+rVV10 gave after the learned potential's quench.", "known_error": "It was about 4% under the measured density in 32 chalcogenide glasses and films.", "g_per_cm3": 5.38}, "thermal_conductivity": {"method": "Calculated by the harmonic theory of Allen and Feldman, in r²SCAN+rVV10 without spin, by our plane-wave PAW DFT code. That relaxed the cell's atoms again at its volume, to 0.003 eV/Å, and found its force constants by perturbation theory, at 300 eV and Γ. They were interpolated to 4×4×4 wavevectors. The long-ranged forces of the Born charges are left out in this cell, where the filled and empty levels at that k-point, which may be a defect's, lie within 0.5 eV, and the levels there are smeared by 0.05 eV. A mode's diffusivity sums its couplings to the others by the heat flux, and we gave that sum's delta function a Gaussian's standard deviation of 0.36 meV, which is four spacings of the lower half of the modes. The modes have Bose–Einstein statistics, and the structure is frozen at every temperature. Anharmonicity, the long free paths of sound waves, any electrons' heat and a film's interfaces are left out.", "known_error": "It usually reads low, and it failed its check on changes. For about 35 chalcogenide glasses and films at room temperature, it gave a median of about 0.75 of the measured value, and 0.6 to 1.15 for eight in ten. Most bulk selenides read about 0.7, as did Ge₂Sb₂Te₅, the best-measured film, while one laboratory's films and two Te-rich glasses mostly read high. It followed the changes among bulk Ge–Ga–Se glasses, but among like tellurides it did worse than assuming none. Other temperatures are unchecked, and many such glasses soften or crystallise below 600 K.", "at_300_k_w_per_m_k": 0.161, "along_x_y_and_z_at_300_k_w_per_m_k": [0.154, 0.156, 0.172], "by_temperature_w_per_m_k": {"100 K": 0.149, "150 K": 0.156, "200 K": 0.159, "250 K": 0.16, "300 K": 0.161, "400 K": 0.162, "500 K": 0.162, "600 K": 0.162}}, "run_times": ["r²SCAN+rVV10 relaxation, perturbation theory and Allen–Feldman sums in our DFT code (100 atoms): 850 s on 16 vCPUs (AMD EPYC)."]}